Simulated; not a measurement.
{"formula": "SrCaMnSe3", "space_group": "Cmcm", "property": "magnetocrystalline anisotropy and orbital moments", "method": {"name": "r²SCAN with spin–orbit coupling, in the projected form, by second variation", "program": "dft", "known_error": "On insulators with first-row d³ or high-spin d⁵ ions in our tests, it missed the measured anisotropy by up to 0.35 meV per magnetic atom. On eight of those in the DFT code, second variation missed by up to 0.13 meV, which was half of that crystal's measured value, and gave the wrong sign for one with a tiny anisotropy. r²SCAN has no unique form for spins that can tilt. On 60 random magnets with small cells, in the DFT code but with older PAW data and coarser k-meshes, the spin–orbit part in its multicollinear form, which we trust less, differed from the projected form's by a median of 21%, and had the other sign for 6. In the projected form, second variation came within 10% of self-consistent runs for 56 of the 58 of those that had both."}, "notes": ["In the calculated order, spins are opposed in all of the Mn–Mn pairs at 4.17 Å and in none at 5.55 Å. The real crystal's pattern can be another.", "The anisotropy is for 0 K, and includes the dipolar energy. We haven't tested the orbital moments against measurements.", "An element's sites are numbered as they come in the structure.", "The remaining notes are on the crystal's structure and ground state.", "Without a U, the gap in r²SCAN+rVV10 of a compound with moments on an open d shell can be several times too narrow.", "r²SCAN+rVV10 can choose the wrong magnetic order, or give one to a crystal that really has none."], "structure": {"cell": {"a": 4.171, "b": 13.65, "c": 11.002}, "sites": [["Sr", "4c", 0, 0.2458, 0.25], ["Ca", "4a", 0, 0, 0], ["Mn", "4c", 0, 0.5268, 0.25], ["Se", "4c", 0, 0.9198, 0.25], ["Se", "8f", 0, 0.3598, 0.5739]], "relaxed_in": "r²SCAN+rVV10", "starting_structure": "a calculated one from the Open Quantum Materials Database"}, "values": {"anisotropy_constant_MJ_per_m3": 0.048, "anisotropy_energy_meV_per_magnetic_atom": 0.047, "easy_axis": "[1 0.02 0]", "hard_axis": "c", "direction_is_clear_of_the_known_error": false, "orbital_moments_μB": {"spins along [1 0.02 0]": {"Mn": 0.019, "Se2": 0.002}, "spins along [−0.18 1 0]": {"Mn": 0.017, "Se2": 0.002}}}, "ground_state": {"method": "r²SCAN+rVV10", "program": "dft", "energy_above_hull_meV_per_atom": 58, "magnetic_order": "antiferromagnetic"}, "notes_on_the_results": {"notes": ["Spin–orbit coupling is added to the collinear state by second variation. In r²SCAN the spin moments within atomic spheres are Mn ±4.12, Se2 ±0.04 μB. Without spin–orbit coupling, and on a rough k-mesh, the gap is about 2.2 eV.", "The easiest direction comes out as [1 0.02 0]. Spins along [−0.18 1 0] cost 0.047 meV per magnetic atom more, and along c, the hardest, 0.111. The barrier between the first two is K = 0.048 MJ/m³. K is less than semilocal functionals usually miss by in an insulator, so which direction is easier isn't settled. The order has less symmetry than the crystal, and this is for the domain whose spins are reversed by the shortest step along [1 −1 0] and kept by that along [110].", "In meV per magnetic atom, the energy along [−0.18 1 0] less that along [1 0.02 0] is made of +0.093 from spin–orbit coupling in second variation and −0.046 from the dipolar fields between the atoms (without a sample's shape). Half the change in each element's spin–orbit energy is Sr +0.000, Ca +0.000, Mn +0.038, Se +0.054. That splits what two elements cause together equally between them, and would add up to the first part if second order were exact.", "Orbital moments are means over a site's atoms, projected on orthogonalised (Löwdin) atomic orbitals, in second variation, and positive where parallel to the atom's spin.", "The dipolar part is summed over the spin density of the run without spin–orbit coupling. It leaves out each atom's field on itself, taking an atom to be all the points that lie nearest to it. With touching spheres as the atoms, it would be −0.045 meV per magnetic atom, in place of −0.046.", "In its projected form, r²SCAN sees the spin density only along the direction that is being tested, so a tilt of the spins away from that direction has no exchange field.", "The finest k-mesh has 160 points, with a smearing of 0.05 eV. The directions are compared by their free energies at that smearing. The PAW data and the cutoff, of 528 eV, are the defaults of the DFT code."]}, "run_times": {"this_property": ["r²SCAN single point (24 atoms, 20 k-points, spin-polarised): 20 s on 8 vCPUs (Intel Xeon).", "NumPy and SciPy, dipolar sum over the spin density: 14 s on 8 vCPUs (Intel Xeon).", "r²SCAN single point with force-theorem magnetic anisotropy, continued from the converged state, 2 runs (24 atoms, 20 k-points, spin-polarised): 77 s and 4.5 min (160-point k-mesh for the non-self-consistent bands) on 8 vCPUs (Intel Xeon).", "Together these used 51 vCPU-minutes."]}}